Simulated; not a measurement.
{"formula": "Ta2VMo6", "space_group": "C2/m", "property": "relaxed structure and formation energy", "method": {"name": "r²SCAN", "program": "dft", "known_error": "On alloys and other crystals with few anions or none in our tests, it missed measured formation enthalpies by 0.05 eV per atom and volumes by 1.5% on average. Its competing phases and elements may have used any of our builds. Put on one zero, their energies agreed within 0.13 meV per atom in nine of ten, but about one magnetic run in fifty ended in another state."}, "notes": ["A learned potential took the relaxation's first steps, and DFT finished it. No distortion of lower symmetry was looked for, except any that an order of spins or orbitals brings, so the crystal may be unstable against one.", "The values with spin–orbit coupling rest on a further run, with no atom moved. All the others leave it out.", "The hull is built from a list of measured and predicted phases of these elements, in the same method. Most of those were relaxed by a learned potential and then loosely by DFT, which in a few left the potential's cell as it was.", "In our tests the cohesive energies of 22 transition metals missed by 0.4 eV per atom on average, and a compound carries its elements' errors in proportion.", "The states at the Fermi level are averaged over about 0.1 eV.", "A label such as Mo1 counts that element's sites, in the structure's order.", "The formation energy is relative to bcc Ta, bcc V and bcc Mo.", "Our list of phases has no other structure of this formula, so none was compared."], "structure": {"cell": {"a": 13.077, "b": 4.461, "c": 5.24, "beta": 111.29}, "sites": [["Ta", "4i", 0.1127, 0, 0.5599], ["V", "2a", 0, 0, 0], ["Mo", "4i", 0.2216, 0, 0.1172], ["Mo", "4i", 0.3346, 0, 0.6739], ["Mo", "4i", 0.4464, 0, 0.2208]], "relaxed_in": "r²SCAN", "before_relaxation": {"source": "a calculated one from the Alexandria database", "space_group": "C2/m", "cell": {"a": 13.126, "b": 4.487, "c": 5.265, "beta": 111.37}, "sites": [["Ta", "4i", 0.1124, 0, 0.559], ["V", "2a", 0, 0, 0], ["Mo", "4i", 0.2214, 0, 0.1161], ["Mo", "4i", 0.3345, 0, 0.6733], ["Mo", "4i", 0.4461, 0, 0.2205]]}}, "values": {"formation_energy_eV_per_atom": -0.112, "energy_above_hull_meV_per_atom": 53, "cohesive_energy_eV_per_atom": 6.15, "band_gap_eV": 0.0, "states_at_fermi_level_per_eV_per_atom": 0.47, "unenhanced_sommerfeld_coefficient_mJ_per_K2_per_mol_of_atoms": 1.1, "density_g_per_cm3": 11.53, "volume_Å3_per_atom": 15.82, "magnetic_order": "none", "formation_energy_with_spin_orbit_eV_per_atom": -0.114, "band_gap_with_spin_orbit_eV": 0.0, "states_at_fermi_level_with_spin_orbit_per_eV_per_atom": 0.47, "dimensions_of_bonding": 3, "is_polar": false, "nearest_neighbours_Å": {"Mo–Mo": 2.7, "V–Mo": 2.72, "Ta–Mo": 2.74}, "neighbours": {"Ta": "11 Mo (6 at 2.74 to 2.75 and 5 at 3.13 to 3.17 Å), 2 V at 2.76 and 3.16 Å and 1 Ta at 2.78 Å", "V": "10 Mo (4 at 2.72, 2 at 2.74 and 4 at 3.14 Å) and 4 Ta (2 at 2.76 and 2 at 3.16 Å)", "Mo1": "9 Mo (6 at 2.70 to 2.79 and 3 at 3.17 to 3.18 Å), 1 V at 2.74 Å and 4 Ta (1 at 2.75, 1 at 3.13 and 2 at 3.14 Å)", "Mo2": "9 Mo (5 at 2.70 to 2.75 and 4 at 3.17 to 3.21 Å), 3 Ta (1 at 2.74 and 2 at 2.75 Å) and 2 V at 3.14 Å", "Mo3": "8 Mo at 2.70 to 3.21 Å, 2 V at 2.72 Å and 4 Ta (2 at 2.75 and 2 at 3.17 Å)"}, "lowest_mixture_of_other_formulas": [{"formula": "TaMo2", "space_group": "I4/mmm", "share_of_atoms": 0.667, "formation_energy_eV_per_atom": -0.182, "structure_is_from": "OQMD"}, {"formula": "VMo2", "space_group": "I4/mmm", "share_of_atoms": 0.333, "formation_energy_eV_per_atom": -0.131, "structure_is_from": "Alexandria"}], "energy_above_that_mixture_meV_per_atom": 53}, "notes_on_the_results": {"notes": ["No lower state came from starting with parallel or opposed spins."]}, "run_times": {"relaxation_and_ground_state": ["The learned potential PET-OMat, first guess at the structure, which DFT may not use (9 atoms): 11 s on 4 vCPUs (AMD EPYC).", "r²SCAN single point, 5 runs (9 atoms): from 11 s to 13 s (both of those: 240 k-points, light settings) on 4 vCPUs (AMD EPYC), summing to 61 s.", "r²SCAN single point, 8 runs: from 9 s (9 atoms, 243 k-points, spin-polarised, light settings) to 27 s (18 atoms, 128 k-points, spin-polarised, light settings) on 16 vCPUs, summing to 2.1 min.", "r²SCAN relaxation (9 atoms, 288 k-points, 5 steps): 13 s on 16 vCPUs (AMD EPYC).", "r²SCAN single point with band energies (9 atoms, 320 k-points, bands at 465 k-points): 16 s on 16 vCPUs (AMD EPYC).", "r²SCAN single point with density of states (9 atoms, 144 k-points, 1,152-point k-mesh for the density of states): 9 s on 16 vCPUs (AMD EPYC).", "r²SCAN+SOC single point with density of states (9 atoms, 144 k-points, 1,152-point k-mesh for the density of states): 33 s on 16 vCPUs (AMD EPYC).", "Together these used 57 vCPU-minutes."]}}